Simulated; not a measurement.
{"formula": "FrLi2Bi", "space_group": "Pmmn", "property": "refractive index and optical absorption", "method": {"name": "r²SCAN with spin–orbit coupling, by independent particles, with the shift that would give HSE06's gap without the coupling, and without excitons, local fields or phonons", "program": "dft", "known_error": "In our tests it missed 15 measured gaps of compounds of Tl, Pb or Bi by 0.4 eV on average, mostly too low, and eight refractive indices were 4% too high."}, "notes": ["Each transition is smeared by 0.1 eV, which limits how well an onset is placed.", "The remaining notes are on the crystal's structure and ground state.", "Nearly all the compounds of Fr from which the hull is built are copies of like elements' compounds, so a missing competing phase is likelier than usual.", "The ground state's two gaps alone don't show whether spin–orbit coupling has inverted the bands.", "Without spin–orbit coupling, the gap in r²SCAN+rVV10 of a compound of Pb, Bi or Po can be far wider than the real one, as it is in PbTe and Bi₂Te₃.", "With spin–orbit coupling a gap in r²SCAN+rVV10 is usually too narrow, unless the bands are inverted, so it needn't be nearer the real one than the gap without."], "structure": {"origin_choice": 2, "cell": {"a": 4.899, "b": 7.618, "c": 7.24}, "sites": [["Fr", "2a", 0.25, 0.25, 0.0997], ["Li", "4e", 0.25, 0.0632, 0.5781], ["Bi", "2b", 0.25, 0.75, 0.3586]], "relaxed_in": "r²SCAN+rVV10", "starting_structure": "a guess, made by putting other elements into another crystal's structure, with its cell estimated from like compounds, by learned potentials and a fit to DFT's volumes"}, "values": {"refractive_index_at_long_wavelengths": 2.91, "electronic_permittivity": 8.46, "refractive_index_at_589_nm": 3.29, "refractive_index_at_589_nm_by_polarisation": {"along a": 3.49, "along b": 3.26, "along c": 3.11}, "birefringence_at_long_wavelengths": 0.058, "birefringence_at_589_nm": 0.38, "abbe_number": null, "onset_of_direct_absorption_at_1_per_μm_eV": 0.55, "onset_above_band_gap_eV": 0.27, "onset_of_direct_absorption_at_10_per_μm_eV": 1.9, "direct_absorption_at_589_nm_per_μm": 15, "efficiency_of_an_ideal_solar_cell_0.5_μm_thick_by_direct_absorption_percent": 3.9}, "ground_state": {"method": "r²SCAN+rVV10", "program": "dft", "energy_above_hull_meV_per_atom": 0, "magnetic_order": "none"}, "notes_on_the_results": {"notes": ["Every transition is moved up by 0.07 eV, which without the coupling would make the least direct gap 0.58 eV, as in HSE06. The coupling narrows r²SCAN's least direct gap by 0.25 eV, to 0.26 eV, which the shift makes 0.33 eV. It narrows r²SCAN's band gap by 0.29 eV, and the same change turns the 0.58 eV in HSE06 into 0.29 eV.", "Some polarisation reaches 1 per μm at 0.49 eV, and at 0.80 eV all of them do, a spread of 0.31 eV. By axis, it is first reached at 0.49 eV along a, 0.56 eV along b and 0.80 eV along c. In between, the strongest absorption falls back to 1.2 per μm, at 0.74 eV.", "Up to 7 eV, the mean ε₂, smoothed by 0.1 eV, has a peak of 9.3 at 3.1 eV.", "Light of 589 nm lies above the direct gap, so the index there is the real part of a complex one, which we haven't tested and which can change fast with the wavelength. The mean index doesn't rise from 656 nm to 486, where it is 3.18 and 3.17, so it has no Abbe number.", "Sunlight (AM1.5G) offers 69.0 mA/cm² above the band gap of 0.29 eV, of which a film 500 nm thick on a mirror, with no reflection at its front, absorbs 61.0. With only the radiative loss of a perfect absorber with that gap, a film's efficiency would be 3.9%.", "Without the coupling, by the same functional and shift, absorption would reach 1 per μm at 1.17 eV, which is 0.59 eV above its band gap of 0.58 eV; the spread between polarisations would be 0.64 eV; at 589 nm the absorption would be 12 per μm and the index 3.21; a film's efficiency would be 13.6%."]}, "run_times": {"this_property": ["r²SCAN single point, 2 runs (8 atoms): 12 s (54 k-points) and 20 s (144 k-points) on 4 vCPUs (Intel Xeon).", "r²SCAN single point with band energies (8 atoms, 90 k-points, bands at 111 k-points): 6 s on 16 vCPUs (AMD EPYC).", "r²SCAN single point with band energies (8 atoms, 90 k-points, bands at 4 k-points): 16 s on 4 vCPUs (Intel Xeon).", "HSE06 single point with band energies (8 atoms, 54 k-points, bands at 3 k-points): 9 s on 16 vCPUs (AMD EPYC).", "r²SCAN+SOC single point with band energies (8 atoms, 54 k-points, with a search for the band edges over many further k-points): 2.7 min on 16 vCPUs (Intel Xeon).", "r²SCAN+SOC ground state and band symmetries (8 atoms, 96 k-points): 30 s on 16 vCPUs (AMD EPYC).", "r²SCAN+SOC single point with independent-particle optics (8 atoms, 128 k-points, 3,456-point k-mesh for the optics, 94 empty bands): 46 min on 32 vCPUs (Intel Xeon).", "r²SCAN single point with independent-particle optics (8 atoms, 128 k-points, 3,456-point k-mesh for the optics, 47 empty bands): 73 s on 16 vCPUs (AMD EPYC).", "r²SCAN single point with independent-particle optics (8 atoms, 128 k-points, 47 empty bands, k·p interpolation between the k-points): 5.0 min on 4 vCPUs (Intel Xeon).", "Together these used 26 vCPU-hours."]}}